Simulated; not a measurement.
{"formula": "Ni3IrCu2", "space_group": "Fddd", "property": "orbital make-up of the electronic states", "method": {"name": "r²SCAN, with Löwdin's projections of the states", "program": "our DFT code", "known_error": "In our tests on 61 crystals, our DFT code and VASP agreed within 0.05 eV on a centre and 1 point on a share nine times in ten, but another choice of orbitals often changes a share by 10 to 60% of itself, and typically moves a centre by 0.1 eV, or by 0.3 for an early metal's d and 0.7 for a metal's p."}, "notes": ["Our DFT code projects the states on free atoms' orbitals, made orthogonal by Löwdin's method, and our own script averages over energy, so counts and shares are approximate.", "A shell's centre is the mean energy of the middle 80% of its filled states, over all its element's atoms, and its marks are the means around their 10% and 90% points. Its count includes its share of the bonds, so a formally empty shell has one too.", "Energies are from the Fermi level, and states are counted down to −12 eV. A shell may have gaps between its marks, so its centre is a mean and needn't be a level. Weight in a distant band can pull a mark far out, and the centre too.", "Densities of states are of both spins, and are converged to about 5%, except beside narrow peaks and in dips. Those at the Fermi level are averaged over about 0.1 eV, so beside a steep edge they take in its tail.", "The rest of the states lies in shells that aren't named, such as most elements' outer s, or in no orbital, as between the atoms. Most metals' empty p shells aren't projected on, so their neighbours' counts and shares take in part of that weight.", "These states are calculated without spin–orbit coupling, which would split Ir 5d.", "The remaining notes are on the crystal's structure and ground state.", "The magnetic orders were compared without spin–orbit coupling, which is strong on Ir, and can change which is lowest.", "r²SCAN can give a metal moments that are too large, or that the real one lacks, and can choose the wrong order."], "values": {"filled_shells": {"Ni 3d": {"electrons_per_atom": 8.8, "centre_eV": -2.05, "lower_mark_eV": -4.3, "upper_mark_eV": -0.6}, "Ir 5d": {"electrons_per_atom": 8.1, "centre_eV": -3.47, "lower_mark_eV": -5.6, "upper_mark_eV": -0.6}, "Cu 3d": {"electrons_per_atom": 9.7, "centre_eV": -3.03, "lower_mark_eV": -4.7, "upper_mark_eV": -1.4}}, "states_at_the_fermi_level_per_eV_per_atom": 0.86, "mean_states_per_eV_per_atom_in_ranges_from_the_fermi_level": {"−1.5 to 0 eV": 1.62, "−0.3 to 0 eV": 0.92, "0 to 0.3 eV": 0.84, "0 to 1.5 eV": 0.55}, "shares_at_the_fermi_level_percent": {"Ni 3d": 64, "Ir 5d": 17, "Cu 3d": 8, "the rest": 11}, "states_at_the_fermi_level_per_eV_per_atom_of_its_element": {"Ni 3d": 1.1, "Ir 5d": 0.9, "Cu 3d": 0.21}}, "structure": {"origin_choice": 2, "cell": {"a": 5.07, "b": 7.215, "c": 15.138}, "sites": [["Ni", "8a", 0.125, 0.125, 0.125], ["Ni", "16g", 0.125, 0.125, 0.4574], ["Ir", "8b", 0.125, 0.125, 0.625], ["Cu", "16g", 0.125, 0.125, 0.2897]], "relaxed_in": "r²SCAN", "starting_structure": "a calculated one from the Alexandria database"}, "ground_state": {"method": "r²SCAN", "program": "our DFT code", "energy_above_hull_meV_per_atom": 58, "magnetic_order": "ferromagnetic"}, "notes_on_the_results": {"notes": ["Within 1.5 eV of the Fermi level the density of states, per eV and atom and averaged over about 0.1 eV, is highest (2.26) at −1.05 eV. Within 1.5 eV of the Fermi level it is lowest (0.28) at the upper end of that range."]}, "run_times": {"this_property": ["Our DFT code, r²SCAN single point with density of states (12 atoms, 9×9×9 k-mesh, 16×16×16 k-mesh for the density of states, spin-polarised): 4.0 min on 16 vCPUs (Intel Xeon)."]}}